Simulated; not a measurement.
{"formula": "NaLi2GdBi2", "space_group": "P-3m1", "property": "altermagnetism and spin splitting", "method": {"name": "r²SCAN", "program": "dft", "known_error": "Its classing of a given order agreed with a second analysis for all 137 antiferromagnets in our tests, so it is as sure as the calculated order and structure."}, "notes": ["These values belong to the calculated collinear order, which may well not be the real one, and another order would have others.", "The values leave out spin–orbit coupling.", "The remaining notes are on the crystal's structure and ground state.", "Without spin–orbit coupling, the gap in r²SCAN of a compound of Pb, Bi or Po can be far wider than the real one, as it is in PbTe and Bi₂Te₃.", "With spin–orbit coupling a gap in r²SCAN is usually too narrow, so it needn't be nearer the real one than the gap without.", "r²SCAN can choose the wrong magnetic order, or give one to a crystal that really has none."], "values": {"is_altermagnet": false, "largest_spin_moment_within_a_sphere_μB": 7.08}, "structure": {"cell": {"a": 4.735, "c": 7.57}, "sites": [["Na", "1a", 0, 0, 0], ["Li", "2d", "1/3", "2/3", 0.1647], ["Gd", "1b", 0, 0, 0.5], ["Bi", "2d", "1/3", "2/3", 0.74]], "relaxed_in": "r²SCAN", "starting_structure": "a calculated one, made by putting other elements into a structure from the Materials Project or the Crystallography Open Database and relaxing it with the learned potential PET-OMat"}, "ground_state": {"method": "r²SCAN", "program": "dft", "energy_above_hull_meV_per_atom": 0, "magnetic_order": "antiferromagnetic"}, "notes_on_the_results": {"notes": ["In the calculated order, spins are opposed in 2/3 of the Gd–Gd pairs at 4.74 Å. The real crystal's pattern can be another.", "It isn't an altermagnet, since a translation takes one spin's atoms to the other's, which makes the two spins' bands the same at every k-point. None of the orders that were searched is one."]}}